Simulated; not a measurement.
{"formula": "AuZn6Ga12", "space_group": "R-3", "property": "relaxed structure and formation energy", "method": {"name": "r²SCAN", "program": "dft", "known_error": "On alloys and other crystals with few anions or none in our tests, it missed measured formation enthalpies by 0.05 eV per atom and volumes by 1.5% on average. Its competing phases and elements may have used any of our builds. Put on one zero, their energies agreed within 0.13 meV per atom in nine of ten, but about one magnetic run in fifty ended in another state."}, "notes": ["A learned potential took the relaxation's first steps, and DFT finished it. No distortion of lower symmetry was looked for, except any that an order of spins or orbitals brings, so the crystal may be unstable against one.", "The values with spin–orbit coupling rest on a further run, with no atom moved. All the others leave it out.", "The hull is built from a list of measured and predicted phases of these elements, in the same method. Most of those were relaxed by a learned potential and then loosely by DFT, which in a few left the potential's cell as it was.", "In our tests the cohesive energies of 22 transition metals missed by 0.4 eV per atom on average, and a compound carries its elements' errors in proportion.", "The states at the Fermi level are averaged over about 0.1 eV.", "A label such as Ga1 counts that element's sites, in the structure's order.", "The formation energy is relative to fcc Au, hcp Zn and α-Ga.", "Our list of phases has no other structure of this formula, so none was compared."], "structure": {"cell": {"a": 10.695, "c": 10.161}, "sites": [["Au", "3a", 0, 0, 0], ["Zn", "18f", 0.0329, 0.1582, 0.6881], ["Ga", "18f", 0.057, 0.2663, 0.4333], ["Ga", "18f", 0.0615, 0.2598, 0.9279]], "relaxed_in": "r²SCAN", "before_relaxation": {"source": "a calculated one from the Alexandria database", "space_group": "R-3", "cell": {"a": 10.883, "c": 10.306}, "sites": [["Au", "3a", 0, 0, 0], ["Zn", "18f", 0.0329, 0.1567, 0.6906], ["Ga", "18f", 0.061, 0.2676, 0.4367], ["Ga", "18f", 0.0622, 0.2619, 0.932]]}}, "values": {"formation_energy_eV_per_atom": 0.032, "energy_above_hull_meV_per_atom": 70, "cohesive_energy_eV_per_atom": 2.41, "band_gap_eV": 0.0, "states_at_fermi_level_per_eV_per_atom": 0.27, "unenhanced_sommerfeld_coefficient_mJ_per_K2_per_mol_of_atoms": 0.63, "density_g_per_cm3": 7.06, "volume_Å3_per_atom": 17.66, "magnetic_order": "none", "formation_energy_with_spin_orbit_eV_per_atom": 0.03, "band_gap_with_spin_orbit_eV": 0.0, "states_at_fermi_level_with_spin_orbit_per_eV_per_atom": 0.27, "dimensions_of_bonding": 3, "is_polar": false, "nearest_neighbours_Å": {"Zn–Ga": 2.57, "Au–Ga": 2.62}, "neighbours": {"Au": "6 Ga at 2.62 Å", "Zn": "6 Ga at 2.57 to 2.79 Å and 2 Zn at 2.68 Å", "Ga1": "4 Zn at 2.57 to 2.79 Å and 5 Ga at 2.65 to 2.93 Å", "Ga2": "1 Au at 2.62 Å, 2 Zn at 2.62 and 2.66 Å and 5 Ga at 2.65 to 2.91 Å"}, "shortest_distances_of_other_pairs_Å": {"Au–Zn": 3.53}, "lowest_mixture_of_other_formulas": [{"formula": "Ga", "share_of_atoms": 0.632}, {"formula": "AuZn3", "space_group": "Pm-3n", "share_of_atoms": 0.21, "formation_energy_eV_per_atom": -0.18, "structure_is_from": "the Materials Project"}, {"formula": "Zn", "share_of_atoms": 0.158}], "energy_above_that_mixture_meV_per_atom": 70}, "notes_on_the_results": {"notes": ["No lower state came from starting with parallel spins."]}, "run_times": {"relaxation_and_ground_state": ["The learned potential PET-MAD, first guess at the structure, which DFT may not use (19 atoms): 12 s on 4 vCPUs (Intel Xeon).", "r²SCAN single point (19 atoms, 54 k-points, spin-polarised): 33 s on 4 vCPUs (Intel Xeon).", "r²SCAN single point, 4 runs (19 atoms): from 12 s (5×5×5 k-mesh, light settings) to 34 s (275 k-points) on 16 vCPUs (Intel Xeon), summing to 91 s.", "r²SCAN relaxation, 2 runs (19 atoms, 5 steps): 20 s (275 k-points) and 25 s (128 k-points) on 16 vCPUs.", "r²SCAN single point with band energies (19 atoms, 160 k-points, bands at 136 k-points): 41 s on 16 vCPUs (Intel Xeon).", "r²SCAN single point with density of states (19 atoms, 4×4×4 k-mesh, 8×8×8 k-mesh for the density of states): 16 s on 16 vCPUs (Intel Xeon).", "r²SCAN+SOC single point with density of states (19 atoms, 4×4×4 k-mesh, 8×8×8 k-mesh for the density of states): 39 s on 16 vCPUs (AMD EPYC).", "Together these used 65 vCPU-minutes."]}}